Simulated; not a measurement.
{"formula": "Cs2AgGdCl6", "space_group": "Fm-3m", "property": "orbital make-up of the electronic states", "method": {"name": "r²SCAN+rVV10, with Löwdin's projections of the states", "program": "our DFT code", "known_error": "In our tests on 61 crystals, our DFT code and VASP agreed within 0.05 eV on a centre and 1 point on a share nine times in ten, but another choice of orbitals often changes a share by 10 to 60% of itself, and typically moves a centre by 0.1 eV, or by 0.3 for an early metal's d and 0.7 for a metal's p."}, "notes": ["Our DFT code projects the states on free atoms' orbitals, made orthogonal by Löwdin's method, and our own script averages over energy, so counts and shares are approximate.", "A shell's centre is the mean energy of the middle 80% of its filled states, over all its element's atoms, and its marks are the means around their 10% and 90% points. Its count includes its share of the bonds, so a formally empty shell has one too.", "r²SCAN puts Gd's filled 4f states about 3 eV too high, and its empty ones too low.", "Energies are from the valence-band top, and states are counted down to −12 eV, or −17 for Cs 5p, Gd 5d and Cl 3p. A shell may have gaps between its marks, so its centre is a mean and needn't be a level. Weight in a distant band can pull a mark far out, and the centre too.", "The shares of the highest filled and the lowest empty state are means over any states that are degenerate with them. Those within 0.3 eV can differ, since a flatter band nearby can outweigh that state.", "The rest of the states lies in shells that aren't named, such as most elements' outer s, or in no orbital, as between the atoms. Most metals' empty p shells aren't projected on, so their neighbours' counts and shares take in part of that weight.", "The empty d shell of Cs isn't projected on, so the other atoms' shares take in part of that weight.", "The d shell of Gd is wide enough to take in part of the neighbours' states, so its weight in the filled states can be too high.", "These states are calculated without spin–orbit coupling, which would split Cs 5p and Gd 4f.", "The remaining notes are on the crystal's structure and ground state.", "The gap of a halide in r²SCAN+rVV10 is typically 25 to 35% too narrow, by our tests.", "r²SCAN+rVV10 can choose the wrong magnetic order, or give one to a crystal that really has none."], "caution": "The crystal's structure or ground state is in some doubt; see the notes after the results.", "structure": {"cell": {"a": 10.677}, "sites": [["Cs", "8c", 0.25, 0.25, 0.25], ["Ag", "4a", 0, 0, 0], ["Gd", "4b", 0.5, 0.5, 0.5], ["Cl", "24e", 0.2522, 0, 0]], "relaxed_in": "r²SCAN+rVV10", "starting_structure": "a calculated one from the Materials Project"}, "values": {"filled_shells": {"Cs 5p": {"electrons_per_atom": 6.0, "centre_eV": -7.11, "lower_mark_eV": -7.2, "upper_mark_eV": -7.1}, "Ag 4d": {"electrons_per_atom": 9.9, "centre_eV": -1.55, "lower_mark_eV": -3.4, "upper_mark_eV": -0.2}, "Gd 5d": {"electrons_per_atom": 1.7, "centre_eV": null, "lower_mark_eV": null, "upper_mark_eV": -1.6}, "Gd 4f": {"electrons_per_atom": 7.1, "centre_eV": -3.93, "lower_mark_eV": -4.1, "upper_mark_eV": -3.6}, "Cl 3p": {"electrons_per_atom": 5.6, "centre_eV": -2.35, "lower_mark_eV": -3.7, "upper_mark_eV": -1.2}}, "shares_within_0.3_eV_of_the_valence_band_top_percent": {"Ag 4d": 55, "Cl 3p": 39, "Gd 5d": 1, "Gd 4f": 1, "the rest": 3}, "shares_within_0.3_eV_of_the_conduction_band_bottom_percent": {"Gd 4f": 98, "Cl 3p": 1, "the rest": 1}, "shares_of_the_highest_filled_state_percent": {"Ag 4d": 52, "Cl 3p": 46, "Gd 4f": 1, "the rest": 2}, "shares_of_the_lowest_empty_state_percent": {"Gd 4f": 99, "the rest": 1}, "other_spins_edge_below_the_valence_band_top_eV": 0.05, "other_spins_edge_above_the_conduction_band_bottom_eV": 1.05, "top_and_bottom_have_opposite_spins": true}, "ground_state": {"method": "r²SCAN+rVV10", "program": "our DFT code", "energy_above_hull_meV_per_atom": 0, "magnetic_order": "ferromagnetic", "kind_of_order_is_decided_in_this_method": false}, "notes_on_the_results": {"notes": ["Part of Gd 5d lies far down, among the s bands, which pull its lower mark down to −14.5 eV, and can pull its centre too, which comes out at −4.66 eV, so neither is given as a value.", "The highest energy at which Cs 5p holds most of the states is −7.04 eV, and the next band begins 2.55 eV above that.", "The remaining notes are on the crystal's structure and ground state.", "The magnetic order is undecided, since the lowest states are too close to rank with confidence. The spins lie 7.5 Å or more apart and hardly couple, so they would be paramagnetic at all but the lowest temperatures."]}, "run_times": {"this_property": ["Our DFT code, r²SCAN+rVV10 single point with density of states (10 atoms, 4×4×4 k-mesh, 9×9×9 k-mesh for the density of states, spin-polarised): 31 s on 16 vCPUs (AMD EPYC)."]}}